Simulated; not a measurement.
{"formula": "LaS", "space_group": "Fm-3m", "property": "relaxed structure and ground state", "method": {"name": "optB88-vdW", "program": "VASP 6.6.1", "in_general": "The crystal is relaxed with density functional theory in VASP, a plane-wave PAW code, using optB88-vdW, a nonlocal van der Waals functional, with spin. DFT starts from a learned potential's guess (PET-MAD or PET-OMat) where that lies near the starting structure, and from the starting structure too where the guess goes far. A few collinear magnetic orders are tried wherever a moment survives, and the relaxation keeps the starting symmetry unless such an order lowers it. All this is at 0 K, for perfectly ordered crystals, without zero-point energy, spin–orbit coupling or a Hubbard U. VASP gives the energies, forces and stresses, and our own optimiser moves the atoms and the cell, with the stress corrected for the finite cutoff."}, "values": {"volume_Å3_per_atom": 25.41, "density_g_per_cm3": 5.59, "formation_energy_eV_per_atom": -2.311, "band_gap_eV": 0.0, "magnetic_order": "none"}, "structure": {"cell": {"a": 5.88}, "sites": [["La", "4a", 0, 0, 0], ["S", "4b", 0.5, 0.5, 0.5]], "relaxed_in": "optB88-vdW", "starting_structure": "a measured one from the Crystallography Open Database", "before_relaxation": {"space_group": "Fm-3m", "cell": {"a": 5.854}, "sites": [["La", "4a", 0, 0, 0], ["S", "4b", 0.5, 0.5, 0.5]]}}, "measured": ["Measured at an unlisted temperature: a = 5.854 Å (High Temperature Science 2, 398, 1970; COD 1539531). The relaxed volume is 1.3% larger."], "notes_on_the_results": {"notes": ["Relaxed LaS: space group Fm-3m, 2 atoms in the primitive cell, 25.41 Å³ per atom, 5.59 g/cm³", "Neighbours: La has 6 S at 2.94 Å [LaS₆ octahedron]. S has 6 La at 2.94 Å.", "Formation energy: −2.311 eV per atom, from double hcp La (space group P6_3/mmc) and orthorhombic S₈ (space group Fddd).", "Magnetism: no moments. No lower state came from starting with parallel spins.", "Band gap (optB88-vdW): none, so it is a metal. The density of states at the Fermi level, averaged over about 0.1 eV, is 0.64 per eV per atom."]}, "run_times": {"this_calculation": ["VASP, optB88-vdW single point, 3 runs (2 atoms, light settings): from 11 s (9×9×9 k-mesh) to 18 s (9×9×9 k-mesh, spin-polarised) on 16 vCPUs, summing to 47 s.", "The learned potential PET-OMat, finite-difference Hessian to precondition DFT's relaxation, 2 runs (2 atoms): 9 to 11 s each on 4 vCPUs (AMD EPYC).", "VASP, optB88-vdW relaxation, 2 runs (2 atoms, 3 steps): 43 s (1,024 k-points) and 43 s (13×13×13 k-mesh) on 16 vCPUs.", "VASP, optB88-vdW single point with band energies (2 atoms, 1,024 k-points, bands at 96 k-points): 27 s on 16 vCPUs (AMD EPYC).", "Together these used 44 vCPU-minutes."]}}